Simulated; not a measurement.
{"formula": "C22H10F8", "space_group": "P2_1/c", "property": "orbital make-up of the electronic states", "method": {"name": "r²SCAN+rVV10, with Löwdin's projections of the states", "program": "our DFT code", "known_error": "In our tests on 61 crystals, our DFT code and VASP agreed within 0.05 eV on a centre and 1 point on a share nine times in ten, but another choice of orbitals often changes a share by 10 to 60% of itself, and typically moves a centre by 0.1 eV, or by 0.3 for an early metal's d and 0.7 for a metal's p."}, "notes": ["Our DFT code projects the states on free atoms' orbitals, made orthogonal by Löwdin's method, and our own script averages over energy, so counts and shares are approximate.", "A shell's centre is the mean energy of the middle 80% of its filled states, over all its element's atoms, and its marks are the means around their 10% and 90% points. Its count includes its share of the bonds, so a formally empty shell has one too.", "What a shell has below the lowest energy that is counted, as in the 2s bands of N, O and F, is left out, so its count can be short.", "Energies are from the valence-band top, and states are counted down to −12 eV. A shell may have gaps between its marks, so its centre is a mean and needn't be a level. Weight in a distant band can pull a mark far out, and the centre too.", "The shares of the highest filled and the lowest empty state are means over any states that are degenerate with them. Those within 0.3 eV can differ, since a flatter band nearby can outweigh that state.", "The rest of the states lies in shells that aren't named, such as most elements' outer s, or in no orbital, as between the atoms.", "The remaining notes are on the crystal's structure and ground state.", "In a crystal of molecules, the gap in r²SCAN+rVV10 was typically 35 to 45% narrower than by G₀W₀ in our tests."], "values": {"filled_shells": {"C 2p": {"electrons_per_atom": 2.6, "centre_eV": -5.07, "lower_mark_eV": -9.7, "upper_mark_eV": -0.9}, "H 1s": {"electrons_per_atom": 0.7, "centre_eV": -5.7, "lower_mark_eV": -9.8, "upper_mark_eV": -2.9}, "F 2p": {"electrons_per_atom": 5.1, "centre_eV": -6.61, "lower_mark_eV": -9.6, "upper_mark_eV": -3.8}}, "shares_within_0.3_eV_of_the_valence_band_top_percent": {"C 2p": 87, "F 2p": 12, "the rest": 1}, "shares_within_0.3_eV_of_the_conduction_band_bottom_percent": {"C 2p": 90, "F 2p": 7, "the rest": 3}, "shares_of_the_highest_filled_state_percent": {"C 2p": 86, "F 2p": 13, "the rest": 1}, "shares_of_the_lowest_empty_state_percent": {"C 2p": 88, "F 2p": 10, "the rest": 3}}, "structure": {"cell": {"a": 7.073, "b": 6.138, "c": 18.796, "beta": 104.4}, "sites": [["C", "4e", 0.0138, 0.1953, 0.1193], ["C", "4e", 0.0451, 0.6043, 0.5098], ["C", "4e", 0.0593, 0.7481, 0.453], ["C", "4e", 0.101, 0.5084, 0.6384], ["C", "4e", 0.116, 0.6543, 0.585], ["C", "4e", 0.3493, 0.1336, 0.8365], ["C", "4e", 0.3819, 0.5637, 0.3053], ["C", "4e", 0.3963, 0.1585, 0.9123], ["C", "4e", 0.4633, 0.7353, 0.3512], ["C", "4e", 0.4765, 0.513, 0.4595], ["C", "4e", 0.4901, 0.2104, 0.0731], ["H", "4e", 0.2848, 0.2311, 0.3017], ["H", "4e", 0.3424, 0.5849, 0.2463], ["H", "4e", 0.368, 0.1854, 0.4342], ["H", "4e", 0.4263, 0.1522, 0.5396], ["H", "4e", 0.4897, 0.6094, 0.8279], ["F", "4e", -0.0021, 0.6662, 0.8277], ["F", "4e", 0.1479, 0.5591, 0.9686], ["F", "4e", 0.1669, 0.5577, 0.7091], ["F", "4e", 0.2002, 0.6535, 0.1061]], "relaxed_in": "r²SCAN+rVV10", "starting_structure": "a measured one from the Crystallography Open Database"}, "ground_state": {"method": "r²SCAN+rVV10", "program": "our DFT code", "energy_above_hull_meV_per_atom": 317, "magnetic_order": "none"}, "notes_on_the_results": {"notes": ["The remaining notes are on the crystal's structure and ground state.", "Its volume ends 7% smaller than in the measured structure from which it began. The calculation leaves out thermal and zero-point expansion."]}, "run_times": {"this_property": ["Our DFT code, r²SCAN+rVV10 single point with density of states (80 atoms, 48 k-points, 216-point k-mesh for the density of states): 5.5 min on 16 vCPUs (Intel Xeon)."]}}